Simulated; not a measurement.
{"formula": "Ni(VO)2(PO4)2", "space_group": "P2_1/c", "property": "Bader charges", "method": {"name": "r²SCAN+U (U = 2.4 eV on Ni and 1 eV on V), with Bader's analysis of the density", "program": "our DFT code", "known_error": "In our tests on over 100 crystals, our DFT code's and VASP's mean charges of an element differed by 0.01 e in the median, and by about 0.3 e at most, in perchlorates, where our DFT code's match a calculation with all the electrons."}, "notes": ["Sites are numbered by element in the order of the structure's list, and are given only where an element's atoms differ by 0.05 e or more.", "A Bader charge is not an oxidation state: in a salt it's usually smaller, and in an alloy it also counts how the atoms share the space.", "Our own script averages the atoms' charges, and gives any maximum of the density on a bond between two like atoms of a non-metal or metalloid to those atoms.", "The remaining notes are on the crystal's structure and ground state.", "In our tests on oxides, the gap in r²SCAN with a U missed measured ones by 0.5 eV on average, and was about as often too wide as too narrow.", "r²SCAN+U can choose the wrong magnetic order, or give one to a crystal that really has none."], "structure": {"cell": {"a": 6.331, "b": 7.277, "c": 7.358, "beta": 89.92}, "sites": [["Ni", "2a", 0, 0, 0], ["V", "4e", 0.2568, 0.22, 0.3298], ["P", "4e", 0.2516, 0.6232, 0.127], ["O", "4e", 0.0585, 0.7469, 0.6211], ["O", "4e", 0.2224, 0.0042, 0.794], ["O", "4e", 0.2287, 0.1596, 0.1141], ["O", "4e", 0.2615, 0.5088, 0.9542], ["O", "4e", 0.4454, 0.7458, 0.1467]], "relaxed_in": "r²SCAN+U (U = 2.4 eV on Ni and 1 eV on V)", "starting_structure": "a calculated one from the Materials Project"}, "values": {"mean_charges_e": {"Ni": 1.43, "V": 2.24, "P": 3.9, "O": -1.37}, "charges_of_unlike_sites_e": {"O1": -1.48, "O2": -1.48, "O3": -0.99, "O4": -1.47, "O5": -1.44}, "mean_basin_volumes_Å3": {"Ni": 8.9, "V": 7.2, "P": 2.7, "O": 14.1}}, "ground_state": {"method": "r²SCAN+U", "program": "our DFT code", "energy_above_hull_meV_per_atom": 0, "magnetic_order": "antiferromagnetic"}, "run_times": {"this_property": ["Our DFT code, r²SCAN+U single point with Bader charges (60 atoms, 64 k-points, spin-polarised): 97 s on 16 vCPUs (AMD EPYC)."]}}